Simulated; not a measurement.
{"step": "TiF4* → TiF3* + F*", "covered_by": "C2H5*, 8 in the cell, or 5.7 a nm²", "face": "Al₃Ti(110)", "about": "Part of a network of reactions for the thermal atomic layer deposition of Al3Ti on itself. The slab was cut from the crystal at rev-vdW-DF2's lattice (a = 3.833, c = 8.610 Å), and is 8.1 Å thick, with its lowest 57% of atoms held and Al outermost. In rev-vdW-DF2 it had the lowest surface energy of 23 endings of 9 low-index faces that aren't polar, each in its smallest cell, at chemical potentials midway between those of the film's equilibria with its two neighbouring solids. In rev-vdW-DF2's tests of this slab with Cl, CO and an adatom, a finer k-mesh than the energies' moved an energy of adsorption by up to 0.03 eV (1.9%), a wider cell (where the site was the same) by 0.007 eV (0.5%), and more held layers by 0.07 eV (4.5%), where the percentages are of those energies' mean size.", "method": "Plane-wave PAW DFT in our DFT code. rev-vdW-DF2 made the structures and vibrations, from starts that learned potentials proposed, and r²SCAN+rVV10, optB88-vdW and RPBE are single points on those structures. optB88-vdW is close kin to rev-vdW-DF2, so their agreement shows little. RPBE has no dispersion, so it binds large fragments too weakly, to the slab and to each other. A star marks what is adsorbed. Energies are electronic, with no zero-point energy unless they say so. PET-MAD ran with D3 dispersion. The slab is Al66Ti18, with its lowest 48 atoms held, in a cell of 1.40 nm² by 25 Å, with a dipole correction. Its k-mesh is 2×2 shifted for structures and 3×3 shifted for energies, which are extrapolated from a Gaussian smearing of 0.2 eV. Each energy had a search for lower electronic states. rev-vdW-DF2's also tested for a magnet, and the other methods have spin only where it found one. In a bond or a structure the slab's atoms are marked (s) and the layer's (l), and z is from the slab's highest atom under the layer alone. Atoms count as bonded within 1.22 times the sum of their covalent radii plus 0.1 Å, and hollows of different stacking aren't told apart. Wavenumbers are with the slab held still, so by the reduced mass the stretch of a bond to one of its atoms is too low, by up to about half where that atom is much the lighter. The layer is held still too, so the stretch of a heavy atom's bond to one of its light atoms can be several times too low. The layer's copies are spectators, and whatever the equation names is added to them. Every structure has that same count, which stay whole on the slab but are arranged anew, and its energy is taken against the layer alone, as its own search arranged it, which needn't be the lowest way. What is added can squeeze the spectators into the rest of a small cell, which can cost more than on a wide face at this coverage. Only a metal atom that is added, bare or in a complex, may bond to spectators, and not if one of its ligands is their like. Any other bond to one counts as another species, and so as another step. Whether such a layer would form, or last at a process's temperature, isn't tested here. Each reactant and product is at its lowest found, in a cell of its own with the whole layer. But TiF4* was sought by landing the free molecule, so a lower form may lie behind a barrier. A path may pass through such a form, and the values still count from the given one.", "the_layer_alone_in_rev-vdW-DF2": {"copies_by_their_bonds": {"C to 1 Al": 8}}, "search": "The learned potential PET-MAD began 18 scans and 40 guesses with the bonds half made, tried tops in 80 further arrangements of the spectators, and refined the lowest. DFT tried 2 of its lowest paths, and a lower one may exist. Moves between sites, of the spectators too, are taken to be faster than the step.", "known_errors": ["Against 15 barriers of small molecules on Ru, Rh, Ir and NiAl, derived from measurements (three are those of functionals that match molecular beams, one of them RPBE), the mean absolute error was 0.41 eV (46% of the mean size) in rev-vdW-DF2, 0.50 (55%) in r²SCAN+rVV10, 0.35 (39%) in optB88-vdW and 0.16 (18%) in RPBE. On average rev-vdW-DF2 put the 7 from the gas 0.56 eV (77%) too low, the 5 splittings on the surface 0.29 eV (31%) too low and the 3 recombinations 0.28 eV (22%) too high. In rev-vdW-DF2, 29 differences between them of over 0.2 eV (0.87 on average) were 58% off, and 86% had the right sign. So rev-vdW-DF2 missed our pass mark (0.2 eV and 25%, with differences under 50% off and 85% right in sign). RPBE met it. Trends between faces are barely tested. No measured case had a halogen, a precursor or a large ligand, or was on Mo or a silicide.", "In all 26 whole reactions that were checked against tabulated enthalpies (of metal halides, carbonyls and RuO₄), all four methods put the way from the gaseous precursor to the film too far uphill, by a mean 1.6 to 1.9 eV a molecule (47% to 57% of the mean size). Their spread doesn't show this error, and how it's shared among the steps is unknown.", "That check is of clean faces. Among spectators only two values were checked, water's binding among O on Ru and CO's barrier to burning among O on Rh (with 0.44 of a layer, against the measured 0.5), and the mean absolute error was 0.18 eV (20% of the mean size) in rev-vdW-DF2, 0.33 (37%) in r²SCAN+rVV10, 0.18 (21%) in optB88-vdW and 0.27 (30%) in RPBE. These are too few for a pass.", "A lower arrangement may exist. A fragment that is no step's reactant has seldom had such a start.", "Of 161 random states and tops on covered faces, a search twice as long from another seed found one lower by over 0.1 eV for 29 (18%), by 1.12 eV at most, and only a higher one for 25. It found one for 1 of the 2 that had none.", "In 14 random cases with no spin in the narrower cells, VASP's r²SCAN+rVV10 gave the saddles' heights over their two ends within 0.008 eV of this program's on average (1.0% of their mean size), and 0.04 eV at worst."], "outcome": "The top is a saddle that was converged on DFT's forces, with a negative curvature along its mode. DFT relaxations from its two sides gave the structures before and after it. Those could stop at 0.05 eV/Å, so either may be a shelf and no true minimum.", "top_above_the_reactants_eV": {"covered": {"rev-vdW-DF2": 0.69, "r²SCAN+rVV10": 0.64, "optB88-vdW": 0.79, "RPBE": 0.8, "range": "0.16 eV, 22% of their mean size (0.15 eV without RPBE)"}, "clean": {"rev-vdW-DF2": 1.02, "r²SCAN+rVV10": 1.17, "optB88-vdW": 1.03, "RPBE": 0.93}}, "top_above_the_free_molecule_eV": {"covered": {"rev-vdW-DF2": 0.05, "r²SCAN+rVV10": -0.49, "optB88-vdW": -0.05, "RPBE": 2.15, "range": "2.64 eV, 385% of their mean size (0.54 eV without RPBE)", "signs": "differ"}, "clean": {"rev-vdW-DF2": -1.32, "r²SCAN+rVV10": -1.52, "optB88-vdW": -1.45, "RPBE": -0.31}}, "rise_of_the_top_from_the_clean_face_eV": {"rev-vdW-DF2": 1.37, "r²SCAN+rVV10": 1.03, "optB88-vdW": 1.4, "RPBE": 2.46, "range": "1.43 eV, 91% of their mean size (0.37 eV without RPBE)", "signs": "agree"}, "rates": {"about": "By transition-state theory, at kT/h over the highest in free energy of the top and the two sides, with no tunnelling, diffusion or count of equivalent paths. Where two fragments meet, a constant is per site, and is to be multiplied by both coverages. The adsorbate's atoms vibrate harmonically on a rigid slab, with imaginary modes and those under 50 cm⁻¹ raised to that, which understates the entropy of what is loosely bound. They leave out the layer's own vibrations and the entropy of its arrangements. The products apart have no energy here, so no rise to them is counted.", "°C": [200, 300, 400], "forward": {"rev-vdW-DF2_zero_point_change_to_the_top_eV": -0.02, "rev-vdW-DF2_prefactor_over_the_top_at_300_°C_per_s": "3.4e+12", "log10_rate_constant_per_s": {"rev-vdW-DF2": [5.4, 6.7, 7.5], "r²SCAN+rVV10": [5.9, 7.1, 7.9], "optB88-vdW": [4.3, 5.7, 6.8], "RPBE": [4.1, 5.6, 6.7], "range": [1.8, 1.5, 1.2], "range_without_RPBE": [1.6, 1.4, 1.1]}}, "from_the_gas": {"about": "Of an ideal gas that is trapped at every collision, and then either leaves or takes this step, on 15 sites a nm². It assumes a free way to where the path begins, which may be a ready hole in the layer, so the real chance may be orders of magnitude lower.", "collisions_per_site_and_s_at_10_Pa": [7300.0, 6600.0, 6100.0], "log10_chance_per_collision_if_the_way_in_is_free": {"rev-vdW-DF2": [-6.7, -6.4, -6.2], "r²SCAN+rVV10": [-1.0, -1.7, -2.1], "optB88-vdW": [-5.5, -5.5, -5.4], "RPBE": [-29.0, -24.9, -21.9], "range": [28.0, 23.2, 19.8], "range_without_RPBE": [5.7, 4.7, 4.1]}}}, "in_rev-vdW-DF2": {"apart": {"TiF4*": "Ti to 3 Al and 1 Ti; F to 1 Al (×4)"}, "along_the_path": {"before": {"eV_against_the_top_on_the_structures_mesh": -0.01, "parting_Ti1–F4_Å": 2.12, "bonded": "Ti to 4 Al and 1 Ti; F to 1 Al (×4); Ti to a spectator's C (×2)"}, "top": {"eV_against_the_top_on_the_structures_mesh": 0.0, "parting_Ti1–F4_Å": 2.34, "bonded": "Ti to 4 Al and 1 Ti; F to 1 Al (×3); F to 3 Al; Ti to a spectator's C (×2)"}, "after": {"eV_against_the_top_on_the_structures_mesh": -0.34, "parting_Ti1–F4_Å": 3.4, "bonded": "Ti to 4 Al and 1 Ti; F to 1 Al (×3); F to 3 Al; Ti to a spectator's C (×2)"}}, "at_the_top": {"bonds_to_the_slab_Å": {"Ti1–Ti(s)": [2.69], "Ti1–Al(s)": [2.71, 2.8, 2.84, 2.93], "F2–Al(s)": [1.84], "F3–Al(s)": [1.83], "F4–Al(s)": [1.93, 2.37, 2.39], "F5–Al(s)": [1.84]}, "own_bonds_Å": {"Ti1–F2": 2.04, "Ti1–F3": 2.07, "Ti1–F4": 2.34, "Ti1–F5": 2.01}, "bader_charge_e": -2.17, "bader_charges_e": {"Ti1": 1.34, "F2": -0.85, "F3": -0.87, "F4": -0.95, "F5": -0.84}, "work_function_eV": {"the_layer_alone": 4.45, "with_it": 4.04}, "wavenumbers_cm-1": "43 147 179 199 221 245 281 288 307 316 339 369 403 436 464", "to_the_nearest_spectators_Å": ["Ti1–C(l) 2.35", "Ti1–C(l) 2.50", "F3–H(l) 2.22", "F3–H(l) 2.23"], "structure_Å": "Ti1 0.00 0.00 1.00; F2 -1.32 -1.50 1.45; F3 -1.76 1.06 1.22; F4 2.20 0.75 0.72; F5 1.14 -1.61 1.39; Ti(s) -0.17 -0.10 -1.68; Al(s) -1.53 -2.16 -0.25; Al(s) 1.18 2.18 -0.10; Al(s) 1.19 -2.19 -0.35; Al(s) -1.51 1.90 -0.39; Al(s) 2.57 -0.14 -1.45; Al(s) 3.92 2.30 0.12; C(l) 0.43 2.07 2.02; C(l) 0.39 1.10 3.22; H(l) -3.24 -0.18 2.33; H(l) -2.37 2.60 2.72"}}, "notes": ["In RPBE the reactant lies above the free molecule at this structure, so barriers and rates from that state mean little there."], "doubts": ["The barrier to getting through the layer from the gas has no estimate here, and may be what limits this step.", "Some of these results are doubtful; see the notes after them."], "notes_on_the_results": {"doubts": ["TiF4*, with the layer, moves an atom of the slab by about 1.51 Å, so it doesn't simply lie on the face as that was cut.", "In rev-vdW-DF2 1 of 6 starts of TiF4* didn't stay as they were. The lowest of those moved an atom of the surface by 1.9 Å, 0.27 eV below the given state, which may be short-lived.", "On a rigid slab the saddle has no imaginary mode, so its lowest one is left out of the rates."]}, "run_times": ["a search for a fragment's layers with the learned potential PET-MAD (182 atoms): 11,547 s on 16 vCPUs (AMD EPYC).", "anneals by molecular dynamics, and relaxations with a learned potential, and not DFT (140 atoms): 46 s on one shared H100.", "relaxations with a learned potential, and not DFT (140 atoms): 2 s on one shared H100.", "rev-vdW-DF2 relaxation of a slab in our DFT code, 5 runs (140 atoms): 235 to 263 s each on 16 vCPUs (AMD EPYC).", "rev-vdW-DF2 single point on a slab in our DFT code, with a search for lower electronic states, 4 runs (140 to 145 atoms): 43 to 708 s each on 16 vCPUs (AMD EPYC, Intel Xeon).", "a search for a fragment's poses with the learned potential PET-MAD (89 atoms): 712 s on 16 vCPUs (Intel Xeon).", "a search for a step's saddles with the learned potential PET-MAD, 2 runs (89 to 145 atoms): 366 to 2,495 s each on 16 vCPUs (AMD EPYC).", "a search for a fragment's poses among spectators with the learned potential PET-MAD (145 atoms): 2,278 s on 16 vCPUs (Intel Xeon).", "rev-vdW-DF2 search for a saddle and its ends in our DFT code, with the learned potential PET-MAD choosing the steps (145 atoms): 570 s on 16 vCPUs (AMD EPYC).", "r²SCAN+rVV10 single point on a slab in our DFT code, with a search for lower electronic states, 2 runs (140 to 145 atoms): 114 to 374 s each on 16 vCPUs (AMD EPYC, Intel Xeon).", "optB88-vdW single point on a slab in our DFT code, with a search for lower electronic states, 2 runs (140 to 145 atoms): 61 to 98 s each on 16 vCPUs (AMD EPYC, Intel Xeon).", "RPBE single point on a slab in our DFT code, with a search for lower electronic states, 2 runs (140 to 145 atoms): 31 to 49 s each on 16 vCPUs (AMD EPYC, Intel Xeon).", "rev-vdW-DF2 force constants of an adsorbate by finite differences in our DFT code (145 atoms): 384 s on 16 vCPUs (AMD EPYC)."]}